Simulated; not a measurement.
{"formula": "Eu2O2S", "space_group": "P-3m1", "property": "electric field gradients and quadrupole couplings", "method": {"name": "r²SCAN", "program": "dft", "known_error": "In our tests on 74 crystals, none a known magnet or with a U, 83 quadrupole couplings lay typically 10% from the measured ones, but small ones can be far off, and in four salts with nearly degenerate d orbitals Fe's Mössbauer splittings were mostly 1.6 to 3 times too large."}, "notes": ["The gradients are for atoms at rest. Vzz is the tensor's principal value of largest size. A coupling is the size of eQVzz/h, for the isotope's tabulated quadrupole moment Q (Stone, IAEA, INDC(NDS)-0833, 2021).", "Spin–orbit coupling is left out, which can move the gradients at and beside Eu. In our tests it moved some heavy elements' by next to nothing, and Bi's in Bi₂Se₃ by over half.", "The gradients are those of the magnetic state, whose order, uneven filling of the orbitals or slight distortion can give a site a gradient or an asymmetry that the structure's symmetry forbids. Where it makes a site's atoms differ, the largest is given. An NQR line leaves out the hyperfine field of that order, which would split it.", "The remaining notes are on the crystal's structure and ground state.", "r²SCAN can make the volume of a compound of divalent Eu 5% too small. It also binds trivalent Eu too weakly, by about 0.6 eV for each Eu atom beyond its usual error, in our test against measurement.", "r²SCAN can choose the wrong magnetic order in a metal."], "caution": "Some of these results are doubtful; see the notes after them.", "structure": {"cell": {"a": 3.886, "c": 6.721}, "sites": [["Eu", "2d", "1/3", "2/3", 0.2817], ["O", "2d", "1/3", "2/3", 0.6293], ["S", "1a", 0, 0, 0]], "relaxed_in": "r²SCAN", "starting_structure": "a calculated one from the Materials Project"}, "values": {"sites": {"Eu": {"Vzz_1e21_V_per_m2": null}, "O": {"Vzz_1e21_V_per_m2": -0.85, "asymmetry": 0.0, "Vzz_axis": "along c (towards a neighbouring Eu)", "isotope": "17O", "quadrupole_coupling_size_MHz": 0.528, "highest_NQR_line_MHz": 0.158}, "S": {"Vzz_1e21_V_per_m2": 3.35, "asymmetry": 0.0, "isotope": "33S", "quadrupole_coupling_size_MHz": 5.62, "highest_NQR_line_MHz": 2.81}}}, "ground_state": {"method": "r²SCAN", "program": "dft", "energy_above_hull_meV_per_atom": 0, "magnetic_order": "ferromagnetic"}, "notes_on_the_results": {"notes": ["In 10²¹ V/m², Vzz comes out as +4.03 (asymmetry 0.00) at Eu. That isn't given as a value, since the f shell isn't half full, and this calculation can't be relied on for which of its orbitals are filled.", "By Löwdin's projections, O's p orbital along the axis of Vzz holds 1.64 electrons, and the two across it 1.62 each on average. These counts move charge from anions to cations, so they compare only between sites with like neighbours, and to about 0.03 electron. In our tests an imbalance of under 0.2 electron followed the gradient poorly.", "At S, a coarser mesh of k-points may change the gradient by up to a quarter, or by 0.04 × 10²¹ V/m² where it is small.", "The remaining notes are on the crystal's structure and ground state.", "Its Eu has a moment of about 6 μB, which marks it as trivalent, or nearly so. The real trivalent ion has no moment in its ground state, since its orbital moment, which is left out here, cancels its spin. r²SCAN also puts its one empty majority-spin 4f level at or just above the Fermi level, which closes any real gap or makes it far too narrow.", "r²SCAN puts europium's filled 4f states too high, which often closes a gap, and then makes its magnetic order unreliable. In that functional the crystal's electrons nearly fill whole bands, so the real one may well be a semiconductor."]}, "run_times": {"this_property": ["r²SCAN single point with electric field gradients, 2 runs (5 atoms, spin-polarised): 35 s (2,560 k-points) and 44 s (5,184 k-points) on 16 vCPUs (AMD EPYC).", "r²SCAN single point (5 atoms, 1,352 k-points, spin-polarised): 63 s on 4 vCPUs (AMD EPYC).", "Together these used 25 vCPU-minutes."]}}